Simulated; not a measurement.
{"formula": "Zr2CuSi", "space_group": "P2_1/m", "property": "magnetic moments under pressure", "method": {"name": "r²SCAN, from cells of slightly less and more volume with the shape and atoms relaxed, at 0 K", "program": "dft", "known_error": "In our tests of r²SCAN on three strongly magnetic metals, the net moment's fall with pressure was within 12% of the measured one in two of them, but three times too small in YFe₂, and in 29 crystals whose d ln m/d ln V was 1 or more, another meta-GGA found no magnetic order in half, and typically differed by a factor of two in the rest."}, "caution": "The crystal's structure or ground state is in some doubt; see the notes after the results.", "values": {"log_moment_slope_with_log_volume": 0.86, "hydrostatic_bulk_modulus_GPa": 138}, "structure": {"cell": {"a": 5.383, "b": 3.729, "c": 7.612, "beta": 110.56}, "sites": [["Zr", "2e", 0.2061, 0.25, 0.4228], ["Zr", "2e", 0.2113, 0.25, 0.9321], ["Cu", "2e", 0.642, 0.25, 0.7862], ["Si", "2e", 0.6481, 0.25, 0.2885]], "relaxed_in": "r²SCAN", "starting_structure": "a calculated one from the Alexandria database"}, "ground_state": {"method": "r²SCAN", "program": "dft", "energy_above_hull_meV_per_atom": 48, "magnetic_order": "ferromagnetic", "kind_of_order_is_decided_in_this_method": false}, "notes_on_the_results": {"notes": ["With 2% less and more volume (steps of 0.02 in ln V), and the shape and atoms relaxed, in the same magnetic order, the pressure changes by +2.87 and −2.64 GPa, which is a bulk modulus of 138 GPa. Each 1% of volume changes a by 0.30%, b by 0.29% and c by 0.43%, and the angles too.", "The integral of the spin density's size, which is 0.11 μB per atom, changes by −1.75% when squeezed and by +1.69% when stretched, so d ln m/d ln V is 0.86. The net moment changes by −0.004 and +0.004 μB per formula unit.", "The remaining notes are on the crystal's structure and ground state.", "The magnetic order is undecided, since the lowest states are too close to rank with confidence. DFT often gives a metal weak moments that the real one lacks, so this one's may not be real."]}, "run_times": {"this_property": ["r²SCAN relaxation in a fixed cell, 9 runs (8 atoms, 630 k-points, spin-polarised): from 42 s to 1.9 min (both of those: 3 steps) on 16 vCPUs, summing to 9.6 min."]}}